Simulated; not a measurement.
{"formula": "Sb16Se21S3", "space_group": "P-1", "property": "Bader charges", "method": {"name": "r²SCAN+rVV10, with Bader's analysis of the density", "program": "our DFT code", "known_error": "In our tests on over 100 crystals, our DFT code's and VASP's mean charges of an element differed by 0.01 e in the median, and by about 0.3 e at most, in perchlorates, where our DFT code's match a calculation with all the electrons."}, "notes": ["Sites are numbered by element in the order of the structure's list, and are given only where an element's atoms differ by 0.05 e or more.", "A Bader charge is not an oxidation state: in a salt it's usually smaller, and in an alloy it also counts how the atoms share the space.", "Our own script averages the atoms' charges, and gives any maximum of the density on a bond between two like atoms of a non-metal or metalloid to those atoms.", "The values leave out spin–orbit coupling.", "The remaining notes are on the crystal's structure and ground state.", "Without spin–orbit coupling, a narrow gap in r²SCAN+rVV10 of a compound of Sb, Te, Hg or Tl can be too wide as well as too narrow."], "values": {"mean_charges_e": {"Sb": 1.04, "Se": -0.67, "S": -0.85}, "charges_of_unlike_sites_e": {"Sb1": 1.01, "Sb2": 1.1, "Sb3": 1.04, "Sb4": 1.01, "Sb5": 1.09, "Sb6": 1.08, "Sb7": 1.01, "Sb8": 1.02, "Sb9": 1.01, "Sb10": 1.1, "Sb11": 1.05, "Sb12": 1.02, "Sb13": 1.02, "Sb14": 1.01, "Sb15": 1.09, "Sb16": 1.02, "Se1": -0.7, "Se2": -0.64, "Se3": -0.69, "Se4": -0.68, "Se5": -0.7, "Se6": -0.64, "Se7": -0.7, "Se8": -0.68, "Se9": -0.68, "Se10": -0.64, "Se11": -0.7, "Se12": -0.64, "Se13": -0.69, "Se14": -0.68, "Se15": -0.64, "Se16": -0.64, "Se17": -0.68, "Se18": -0.7, "Se19": -0.68, "Se20": -0.64, "Se21": -0.7}, "mean_basin_volumes_Å3": {"Sb": 23.9, "Se": 30.4, "S": 27.4}}, "structure": {"cell": {"a": 14.046, "b": 14.048, "c": 14.379, "alpha": 108.29, "beta": 108.12, "gamma": 111.15}, "sites": [["Sb", "2i", 0.0374, 0.3669, 0.0291], ["Sb", "2i", 0.1047, 0.6399, 0.361], ["Sb", "2i", 0.1174, 0.1548, 0.1432], ["Sb", "2i", 0.1166, 0.2883, 0.5305], ["Sb", "2i", 0.1318, 0.0984, 0.8561], ["Sb", "2i", 0.1358, 0.9582, 0.4696], ["Sb", "2i", 0.155, 0.6147, 0.6472], ["Sb", "2i", 0.2123, 0.8844, 0.9696], ["Sb", "2i", 0.2896, 0.6173, 0.032], ["Sb", "2i", 0.3429, 0.8817, 0.358], ["Sb", "2i", 0.3628, 0.3984, 0.1414], ["Sb", "2i", 0.3682, 0.5397, 0.5307], ["Sb", "2i", 0.3833, 0.2131, 0.4689], ["Sb", "2i", 0.3842, 0.3445, 0.8531], ["Sb", "2i", 0.4035, 0.8698, 0.6456], ["Sb", "2i", 0.4604, 0.133, 0.97], ["Se", "2i", 0.0305, 0.9, 0.054], ["Se", "2i", 0.053, 0.8621, 0.7908], ["Se", "2i", 0.0972, 0.1549, 0.6286], ["Se", "2i", 0.0987, 0.6536, 0.8735], ["Se", "2i", 0.1016, 0.4743, 0.447], ["Se", "2i", 0.1381, 0.4453, 0.7101], ["Se", "2i", 0.148, 0.7811, 0.5556], ["Se", "2i", 0.1538, 0.0962, 0.3726], ["Se", "2i", 0.1534, 0.6006, 0.1298], ["Se", "2i", 0.1952, 0.3899, 0.2097], ["Se", "2i", 0.2206, 0.3514, 0.9453], ["Se", "2i", 0.3025, 0.1098, 0.7896], ["Se", "2i", 0.3459, 0.8998, 0.871], ["Se", "2i", 0.3509, 0.4056, 0.6268], ["Se", "2i", 0.3623, 0.0532, 0.2909], ["Se", "2i", 0.3904, 0.6977, 0.7104], ["Se", "2i", 0.3989, 0.3458, 0.369], ["Se", "2i", 0.4028, 0.0328, 0.5559], ["Se", "2i", 0.4059, 0.8506, 0.1272], ["Se", "2i", 0.4451, 0.638, 0.2116], ["Se", "2i", 0.4721, 0.6016, 0.9486], ["S", "2i", 0.1203, 0.8086, 0.3025], ["S", "2i", 0.2683, 0.1525, 0.0448], ["S", "2i", 0.3462, 0.7323, 0.4548]], "relaxed_in": "r²SCAN+rVV10", "starting_structure": "an ordered model of a disordered alloy, made by putting other elements into a structure from the Materials Project or the Crystallography Open Database and relaxing it with the learned potential PET-OMat"}, "ground_state": {"method": "r²SCAN+rVV10", "program": "our DFT code", "energy_above_hull_meV_per_atom": 2, "magnetic_order": "none"}, "run_times": {"this_property": ["Our DFT code, r²SCAN+rVV10 single point with Bader charges (80 atoms, 3×3×3 k-mesh): 6.3 min on 16 vCPUs (AMD EPYC)."]}}